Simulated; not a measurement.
{"molecule": "VOCl2", "what": "How dichlorooxovanadium ionises, takes up an electron and breaks into ions, in the gas", "formula": "Cl2OV", "about": "Each species is calculated as one molecule in vacuum, in its lowest form found. Molecules are chosen to fill series, and some have never been made.", "series": ["The ions of MOCl2, in the gas", "The ions of V(O)X2, in the gas", "The ions of VOClₙ, in the gas", "Ions by the loss of O from MOCl2, in the gas", "Ions by the loss of O from V(O)X2, in the gas", "Ions by the loss of O from VOClₙ, in the gas", "Ions by the loss of Cl from MOCl2, in the gas", "Ions by the loss of X from V(O)X2, in the gas", "Ions by the loss of Cl from VOClₙ, in the gas"], "method": {"program": "PySCF 2.15.1, with density fitting. Our own code converges most of its orbitals, by direct minimisation, moves the atoms, and does some of its sums in a faster order.", "structures": "Relaxed in ωB97X-D3(BJ) and def2-TZVP (def2-SVP on C and H past 12 atoms), with core potentials beyond Kr, and with diffuse s and p functions for an anion. Differences of its forces gave the harmonic vibrations. Hirshfeld's charges and spins rest on spherical, spin-restricted Hartree–Fock atoms in their ground configurations, with fractional fillings.", "search": "A neutral's shapes, conformers and spins were searched with the learned potential OrbMol-v2, and then with DFT. Each ion was relaxed in its likely spins, first in def2-SVP, from the neutral's structure, from forms that the potential proposed and, with up to 8 atoms, from stretched and bent ones. It's the lowest form that any start reached, even if its bonds changed. Other isomers weren't searched for, and may lie lower.", "energies": "Differences of single points on those structures, with all electrons and scalar relativity (X2C), in x2c-TZVPPall with diffuse s, p and d functions (on H, x2c-TZVPall with a diffuse s). Each electronic state is the lowest found in ωB97X-D3(BJ), and the other methods start from it. Open shells are unrestricted, and so is a singlet where that was found to lower it. The main method is ωB97M-V, whose VV10 term is added after convergence, and B2GP-PLYP is a double hybrid. Each species has the spin that is lowest in ωB97M-V, unless all three other functionals put another lower. PBE0, and r²SCAN more so, tend to spread a hole or an extra electron too widely, which makes such ions too stable. An anion counts only if it holds its electron, in ωB97M-V and at its own structure, since the energy of one that doesn't depends on the basis.", "CCSD(T)": "On BHandHLYP's determinant of the same state, in x2c-QZVPPall with diffuse s to f functions (on H, x2c-TZVPPall with diffuse s and p). The empty orbitals are cut to the natural ones with fillings over about 10⁻⁴, and MP2 adds the rest. The valence is correlated, with the outer core of groups 1 to 12 and the filled d shell of groups 13 and 14. It isn't extrapolated to a complete basis.", "shared_terms": "Every method's value includes the same spin–orbit shift, from two-component X2C with Boettger's screening, in a split-valence basis, with 30% exact and 70% non-collinear Slater exchange, whose spin part is scaled where a transition metal's spin would otherwise change. In tests that scaling itself lowered a state by up to 0.14 eV (2% of an ionisation energy), and which states had it isn't recorded. The shift can also miss much of a degenerate level's lowering, which matters most in small radicals of heavy metals. Adiabatic values and thresholds are for 0 K, with the same unscaled zero-point energies. Vertical ones have none. An affinity is positive where the anion lies below the neutral.", "neutrals_whose_search_was_refined_in_PBE0-D3(BJ)_in_dft": ["VOCl2", "VCl2"]}, "checks_against_measurements": ["On 24 measured vertical ionisation energies of transition metals' compounds (d⁰ and d¹⁰ halides and oxides, metallocenes and two carbonyls), ωB97M-V is off by a mean of 0.22 eV (2.3%), which passes the limit of 5% that was set beforehand, as do its trends. It had no case like this one, so this counts as unchecked.", "On 23 measured adiabatic ionisation energies of transition metals' compounds (small oxides, carbonyls, Cp compounds and three monofluorides), ωB97M-V is off by a mean of 0.22 eV (2.9%), which passes the limit of 5% that was set beforehand, as do its trends. It had no case like this one, so this counts as unchecked.", "On 36 measured adiabatic electron affinities of transition metals' compounds (mostly oxides and carbonyls, with only two halides), ωB97M-V is off by a mean of 0.20 eV (9.8%), which passes the limit of 12% that was set beforehand, as do its trends. It had no case like this one, so this counts as unchecked.", "On 14 measured vertical detachment energies (two thirds of them of metal halides' closed-shell anions), ωB97M-V is off by a mean of 0.13 eV (2.7%), but that is too few to judge. It gave no value for 1 more. Its mean signed error is -2.0%, and its largest is 0.22 eV. Its differences between related molecules are 17% off, and 5 of the 5 that are clearly not zero have the right sign. The other methods' mean errors are PBE0-D3(BJ) 11.1% on 14, r²SCAN-D4 15.0% on 14, B2GP-PLYP-D3(BJ) 5.4% on 14, CCSD(T) 1.2% on 14.", "On 16 measured thresholds of dissociative ionisation (of halomethanes, three hydrides and three carbonyls), ωB97M-V is off by a mean of 0.25 eV (2.1%), which passes the limit of 3% that was set beforehand, as do its trends. It had no case like this one, so this counts as unchecked.", "Vertical affinities and the other thresholds have no check of their own."], "check_of_the_search": "120 of these molecules, of up to 25 atoms, were drawn at random and calculated again from other starts, with twice the search. Of 63 main-group ones, 59 kept their ionisation energies and adiabatic affinity within 0.05 eV (about 0.5% of an ionisation energy), and in 1 a value changed by over 0.2 eV or only one search found the ion. Of 57 with a transition metal, 54 kept their ionisation energies and adiabatic affinity within 0.05 eV (about 0.5% of an ionisation energy), and in none a value changed by over 0.2 eV or only one search found the ion.", "check_in_a_second_code": "Psi4 1.11 repeated ωB97M-V's single points for 56 small molecules drawn at random, from its own first guess and with no search for the electronic state. Of 99 adiabatic ionisation energies and affinities, 88 agree within 0.02 eV (about 0.2% of an ionisation energy, or 1% of an affinity), and 9 differ by over 0.1 eV. In 8 of those Psi4's total energies are the higher, as they would be if it stopped in a higher state. The median difference is 0.3 meV. ", "doubts": ["Some of these results are doubtful; see the notes after them."], "ionisation": {"vertical_ionisation_energy": {"eV": {"ωB97M-V": 10.49, "PBE0-D3(BJ)": 10.3, "r²SCAN-D4": 9.85, "B2GP-PLYP-D3(BJ)": 9.39, "CCSD(T)": 9.97}, "agreement": "They agree on its sign, and span 1.10 eV (10% of ωB97M-V's).", "of_which_eV": {"spin–orbit": 0.0}}, "adiabatic_ionisation_energy": {"eV": {"ωB97M-V": 10.12, "PBE0-D3(BJ)": 9.94, "r²SCAN-D4": 9.56, "B2GP-PLYP-D3(BJ)": 9.22, "CCSD(T)": 9.67}, "agreement": "They agree on its sign, and span 0.90 eV (9% of ωB97M-V's).", "of_which_eV": {"zero-point": 0.03, "spin–orbit": 0.0}}, "the_ion's_relaxation_from_the_neutral's_structure_in_ωB97M-V_eV": -0.4, "the_orbital_that_is_emptied_in_ωB97M-V": {"percent_on": {"V 3d": 77, "V 4s": 9, "Cl 3p": 9}, "rms_radius_Å": 1.1, "without_that_electron_it_is_a": "singlet"}}, "attachment": {"vertical_electron_affinity": {"eV": {"ωB97M-V": 2.61, "PBE0-D3(BJ)": 2.54, "r²SCAN-D4": 2.24, "B2GP-PLYP-D3(BJ)": 2.19, "CCSD(T)": 2.35}, "agreement": "They agree on its sign, and span 0.42 eV (16% of ωB97M-V's).", "of_which_eV": {"spin–orbit": 0.0}}, "adiabatic_electron_affinity": {"eV": {"ωB97M-V": 2.99, "PBE0-D3(BJ)": 2.87, "r²SCAN-D4": 2.57, "B2GP-PLYP-D3(BJ)": 2.57, "CCSD(T)": 2.71}, "agreement": "They agree on its sign, and span 0.42 eV (14% of ωB97M-V's).", "of_which_eV": {"zero-point": 0.02, "spin–orbit": 0.0}}, "anion's_vertical_detachment_energy": {"eV": {"ωB97M-V": 3.36, "PBE0-D3(BJ)": 3.25, "r²SCAN-D4": 2.89, "B2GP-PLYP-D3(BJ)": 3.0, "CCSD(T)": 3.04}, "agreement": "They agree on its sign, and span 0.47 eV (14% of ωB97M-V's).", "of_which_eV": {"spin–orbit": 0.0}}, "the_ion's_relaxation_from_the_neutral's_structure_in_ωB97M-V_eV": -0.36, "the_extra_electron's_orbital_in_the_relaxed_anion_in_ωB97M-V": {"percent_on": {"V 3d": 86, "Cl 3p": 12}, "rms_radius_Å": 1.2, "without_that_electron_it_is_a": "doublet"}}, "breaking": {"a_threshold_is": "The least energy that an electron has to bring, for two parts at rest in their lowest forms. An ion can appear later than that, since no barrier or rate of breaking is calculated, and attachment happens only at the molecule's resonances, which aren't calculated either. A negative threshold means that the step gives out energy. To break a bond into neutrals or an ion pair, an electron usually has to excite the molecule first, which can take several eV more than the energy given. Only the breaks that are listed were calculated, and another, such as one within a ligand or the loss of H2 or HX, may need less.", "breaks": [{"parts": [{"species": "VCl2", "name": "vanadium dichloride", "spins": {"VCl2": "quartet", "VCl2⁺": "triplet", "VCl2⁻": "quintet"}, "in_ωB97M-V_eV": {"adiabatic ionisation energy": 9.15, "adiabatic electron affinity": 1.56}}, {"species": "O", "name": "oxygen atom", "spins": {"O": "triplet", "O⁺": "quartet", "O⁻": "doublet"}, "in_ωB97M-V_eV": {"adiabatic ionisation energy": 13.79, "adiabatic electron affinity": 1.47}}], "thresholds": [{"bond dissociation energy at 0 K": "VOCl2 → VCl2 + O", "eV": {"ωB97M-V": 5.47, "PBE0-D3(BJ)": 5.51, "r²SCAN-D4": 6.24, "B2GP-PLYP-D3(BJ)": 6.16, "CCSD(T)": 6.07}, "agreement": "They agree on its sign, and span 0.77 eV (14% of ωB97M-V's).", "of_which_eV": {"zero-point": -0.1, "spin–orbit": 0.0}}, {"dissociative ionisation": "e⁻ + VOCl2 → VCl2⁺ + O + 2 e⁻", "eV": {"ωB97M-V": 14.61, "PBE0-D3(BJ)": 14.55, "r²SCAN-D4": 15.1, "B2GP-PLYP-D3(BJ)": 15.22, "CCSD(T)": 15.16}, "agreement": "They agree on its sign, and span 0.67 eV (5% of ωB97M-V's).", "of_which_eV": {"zero-point": -0.09, "spin–orbit": 0.0}, "dissociation_energy_of_VOCl2⁺_into_these_in_ωB97M-V_eV": 4.5}, {"dissociative ionisation": "e⁻ + VOCl2 → VCl2 + O⁺ + 2 e⁻", "eV": {"ωB97M-V": 19.25, "PBE0-D3(BJ)": 19.33, "r²SCAN-D4": 19.93, "B2GP-PLYP-D3(BJ)": 19.81, "CCSD(T)": 19.57}, "agreement": "They agree on its sign, and span 0.68 eV (4% of ωB97M-V's).", "of_which_eV": {"zero-point": -0.1, "spin–orbit": 0.0}, "dissociation_energy_of_VOCl2⁺_into_these_in_ωB97M-V_eV": 9.14}, {"dissociative attachment": "e⁻ + VOCl2 → VCl2⁻ + O", "eV": {"ωB97M-V": 3.91, "PBE0-D3(BJ)": 3.89, "r²SCAN-D4": 4.67, "B2GP-PLYP-D3(BJ)": 4.62, "CCSD(T)": 4.65}, "agreement": "They agree on its sign, and span 0.78 eV (20% of ωB97M-V's).", "of_which_eV": {"zero-point": -0.11, "spin–orbit": -0.01}, "dissociation_energy_of_VOCl2⁻_into_these_in_ωB97M-V_eV": 6.9}, {"dissociative attachment": "e⁻ + VOCl2 → VCl2 + O⁻", "eV": {"ωB97M-V": 4.0, "PBE0-D3(BJ)": 4.14, "r²SCAN-D4": 4.75, "B2GP-PLYP-D3(BJ)": 4.79, "CCSD(T)": 4.68}, "agreement": "They agree on its sign, and span 0.79 eV (20% of ωB97M-V's).", "of_which_eV": {"zero-point": -0.1, "spin–orbit": 0.0}, "dissociation_energy_of_VOCl2⁻_into_these_in_ωB97M-V_eV": 6.99}, {"ion pair": "e⁻ + VOCl2 → VCl2⁺ + O⁻ + e⁻", "eV": {"ωB97M-V": 13.14, "PBE0-D3(BJ)": 13.18, "r²SCAN-D4": 13.61, "B2GP-PLYP-D3(BJ)": 13.84, "CCSD(T)": 13.76}, "agreement": "They agree on its sign, and span 0.70 eV (5% of ωB97M-V's).", "of_which_eV": {"zero-point": -0.09, "spin–orbit": 0.0}}]}, {"parts": [{"species": "VOCl", "name": "chlorooxovanadium", "spins": {"VOCl": "triplet", "VOCl⁺": "doublet", "VOCl⁻": "quartet"}, "in_ωB97M-V_eV": {"adiabatic ionisation energy": 8.91, "adiabatic electron affinity": 1.7}}, {"species": "Cl", "name": "chlorine atom", "spins": {"Cl": "doublet", "Cl⁺": "triplet", "Cl⁻": "singlet"}, "in_ωB97M-V_eV": {"adiabatic ionisation energy": 12.99, "adiabatic electron affinity": 3.59}}], "thresholds": [{"bond dissociation energy at 0 K": "VOCl2 → VOCl + Cl", "eV": {"ωB97M-V": 3.9, "PBE0-D3(BJ)": 4.01, "r²SCAN-D4": 4.53, "B2GP-PLYP-D3(BJ)": 4.27, "CCSD(T)": 4.25}, "agreement": "They agree on its sign, and span 0.63 eV (16% of ωB97M-V's).", "of_which_eV": {"zero-point": -0.06, "spin–orbit": -0.04}}, {"dissociative ionisation": "e⁻ + VOCl2 → VOCl⁺ + Cl + 2 e⁻", "eV": {"ωB97M-V": 12.81, "PBE0-D3(BJ)": 12.85, "r²SCAN-D4": 12.96, "B2GP-PLYP-D3(BJ)": 12.82, "CCSD(T)": 12.91}, "agreement": "They agree on its sign, and span 0.15 eV (1% of ωB97M-V's).", "of_which_eV": {"zero-point": -0.03, "spin–orbit": -0.04}, "dissociation_energy_of_VOCl2⁺_into_these_in_ωB97M-V_eV": 2.69}, {"dissociative ionisation": "e⁻ + VOCl2 → VOCl + Cl⁺ + 2 e⁻", "eV": {"ωB97M-V": 16.88, "PBE0-D3(BJ)": 16.98, "r²SCAN-D4": 17.55, "B2GP-PLYP-D3(BJ)": 17.16, "CCSD(T)": 17.15}, "agreement": "They agree on its sign, and span 0.67 eV (4% of ωB97M-V's).", "of_which_eV": {"zero-point": -0.06, "spin–orbit": -0.01}, "dissociation_energy_of_VOCl2⁺_into_these_in_ωB97M-V_eV": 6.77}, {"dissociative attachment": "e⁻ + VOCl2 → VOCl⁻ + Cl", "eV": {"ωB97M-V": 2.2, "PBE0-D3(BJ)": 2.18, "r²SCAN-D4": 2.56, "B2GP-PLYP-D3(BJ)": 2.62, "CCSD(T)": 2.5}, "agreement": "They agree on its sign, and span 0.44 eV (20% of ωB97M-V's).", "of_which_eV": {"zero-point": -0.07, "spin–orbit": -0.04}, "dissociation_energy_of_VOCl2⁻_into_these_in_ωB97M-V_eV": 5.19}, {"dissociative attachment": "e⁻ + VOCl2 → VOCl + Cl⁻", "eV": {"ωB97M-V": 0.31, "PBE0-D3(BJ)": 0.49, "r²SCAN-D4": 0.96, "B2GP-PLYP-D3(BJ)": 0.76, "CCSD(T)": 0.73}, "agreement": "They agree on its sign, and span 0.65 eV (210% of ωB97M-V's).", "of_which_eV": {"zero-point": -0.06, "spin–orbit": 0.0}, "dissociation_energy_of_VOCl2⁻_into_these_in_ωB97M-V_eV": 3.3}, {"ion pair": "e⁻ + VOCl2 → VOCl⁺ + Cl⁻ + e⁻", "eV": {"ωB97M-V": 9.22, "PBE0-D3(BJ)": 9.33, "r²SCAN-D4": 9.38, "B2GP-PLYP-D3(BJ)": 9.31, "CCSD(T)": 9.38}, "agreement": "They agree on its sign, and span 0.16 eV (2% of ωB97M-V's).", "of_which_eV": {"zero-point": -0.03, "spin–orbit": 0.0}}]}], "notes": ["In ωB97M-V the lowest dissociative ionisation here is e⁻ + VOCl2 → VOCl⁺ + Cl + 2 e⁻, at 12.81 eV. It's the lowest in the other methods too.", "In ωB97M-V the lowest dissociative attachment here is e⁻ + VOCl2 → VOCl + Cl⁻, at 0.31 eV. It's the lowest in the other methods too."]}, "structures": [{"species": "VOCl2", "spin": "doublet", "⟨S²⟩_in_ωB97M-V": 0.76, "in_ωB97X-D3(BJ)": {"parts": [{"part": "V", "count": 1, "Hirshfeld_charge_e": 0.57, "Hirshfeld_spin": 1.06}, {"part": "O", "count": 1, "distances_Å": {"V–O": 1.542}, "Hirshfeld_charge_e": -0.26, "Hirshfeld_spin": -0.08}, {"part": "Cl", "count": 2, "distances_Å": {"V–Cl": 2.164}, "Hirshfeld_charge_e": -0.15, "Hirshfeld_spin": 0.01}], "angles_degrees": {"Cl–V–Cl": [125], "Cl–V–O": [118]}, "zero_point_energy_eV": 0.156, "harmonic_wavenumbers_cm⁻¹": "64 117 229 407 534 1167", "atoms_Å": "V 0.000 0.000 0.000; O 0.649 -0.909 -1.063; Cl 0.158 2.140 -0.275; Cl -0.968 -0.957 1.681"}}, {"species": "VOCl2⁺", "spin": "singlet", "spins_relaxed": ["singlet", "triplet"], "starts_relaxed": {"by the learned potential": 24, "by DFT": 15}, "in_ωB97X-D3(BJ)": {"parts": [{"part": "V", "count": 1, "Hirshfeld_charge_e": 0.86}, {"part": "O", "count": 1, "distances_Å": {"V–O": 1.513}, "Hirshfeld_charge_e": -0.1}, {"part": "Cl", "count": 2, "distances_Å": {"V–Cl": 2.063}, "Hirshfeld_charge_e": 0.12}], "angles_degrees": {"Cl–V–Cl": [113], "Cl–V–O": [109]}, "zero_point_energy_eV": 0.185, "harmonic_wavenumbers_cm⁻¹": "130 221 284 522 603 1226", "atoms_Å": "V 0.000 0.000 0.000; O 1.121 -0.774 -0.658; Cl 0.542 1.986 0.131; Cl -0.408 -0.842 1.839"}}, {"species": "VOCl2⁻", "spin": "triplet", "⟨S²⟩_in_ωB97M-V": 2.02, "spins_relaxed": ["singlet", "triplet"], "electronic_energies_of_other_low_spins_over_this_one_eV": {"singlet": {"ωB97M-V": 0.34, "PBE0-D3(BJ)": 0.33, "r²SCAN-D4": 0.21, "B2GP-PLYP-D3(BJ)": 0.35, "note": "This is a mixture of spins (⟨S²⟩ is 0.92 in ωB97M-V), so the pure singlet's gap may differ much. It's probably about twice as large."}}, "starts_relaxed": {"by the learned potential": 24, "by DFT": 15}, "in_ωB97X-D3(BJ)": {"parts": [{"part": "V", "count": 1, "Hirshfeld_charge_e": 0.24, "Hirshfeld_spin": 2.02}, {"part": "O", "count": 1, "distances_Å": {"V–O": 1.594}, "Hirshfeld_charge_e": -0.46, "Hirshfeld_spin": -0.11}, {"part": "Cl", "count": 2, "distances_Å": {"V–Cl": 2.31}, "Hirshfeld_charge_e": -0.39, "Hirshfeld_spin": 0.04}], "angles_degrees": {"Cl–V–Cl": [118], "Cl–V–O": [121]}, "zero_point_energy_eV": 0.136, "harmonic_wavenumbers_cm⁻¹": "100 152 182 314 394 1050", "atoms_Å": "V 0.000 0.000 0.000; O 0.660 -0.932 -1.112; Cl 0.105 2.303 -0.154; Cl -1.091 -0.911 1.821"}}], "notes_on_the_results": {"doubts": ["ωB97M-V is 0.74 eV from CCSD(T) for e⁻ + VOCl2 → VCl2⁻ + O (and over 0.35 eV for the adiabatic ionisation energy, the vertical ionisation energy and 6 more thresholds), so the main value is unsure.", "CCSD(T) is unsure, since its triples move it by 1.36 eV for e⁻ + VOCl2 → VCl2 + O⁺ + 2 e⁻ (and over 0.6 eV for the adiabatic ionisation energy, the vertical ionisation energy and 7 more thresholds).", "In r²SCAN-D4, VOCl⁺ slid away from the electronic state that it started in.", "In the reference determinant of B2GP-PLYP-D3(BJ), VOCl2 at the anion's structure is a mixture of spins (⟨S²⟩ is 0.92, against 0.75 for a pure doublet), which makes B2GP-PLYP-D3(BJ) less sure."]}, "run_times": ["ωB97X-D3(BJ) relaxations of a neutral species, with its vibrations, and its single points in four functionals and with spin–orbit coupling, and its ions at that structure, its Hartree–Fock orbitals and its dipole in small fields, in PySCF, 5 runs (1 to 4 atoms): 20 to 564 s each on 4 vCPUs (AMD EPYC).", "CCSD(T) in a quadruple-zeta basis, in PySCF, 6 runs (4 atoms): 95 to 718 s each on 16 vCPUs (AMD EPYC, Intel Xeon).", "search over the ions' shapes, conformers and spins, with the learned potential OrbMol-v2, 3 runs (3 to 4 atoms): 15 to 32 s each on 4 vCPUs (AMD EPYC).", "ωB97X-D3(BJ) relaxations of a cation, with its vibrations, and its single points in four functionals and with spin–orbit coupling, in PySCF, 5 runs (1 to 4 atoms): 7 to 757 s each on 4 vCPUs (AMD EPYC).", "ωB97X-D3(BJ) relaxations of an anion, with its vibrations, and its single points in four functionals and with spin–orbit coupling, in PySCF, 5 runs (1 to 4 atoms): 10 to 760 s each on 4 vCPUs (AMD EPYC).", "CCSD(T) in a quadruple-zeta basis, in PySCF, 9 runs (3 atoms): 117 to 763 s each on 8 vCPUs (AMD EPYC, Intel Xeon).", "CCSD(T) in a quadruple-zeta basis, in PySCF, 6 runs (1 atoms): 5 to 10 s each on 4 vCPUs (AMD EPYC).", "search over shapes, conformers and spins, with the learned potential OrbMol-v2 (3 atoms): 14 s on 4 vCPUs (AMD EPYC)."]}